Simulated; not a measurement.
{"formula": "Sc2MnPd9", "space_group": "P4/mmm", "property": "magnetocrystalline anisotropy and orbital moments", "method": {"name": "r²SCAN with spin–orbit coupling, in the projected form, by second variation, summed by tetrahedra", "program": "dft", "known_error": "On 20 ferromagnetic metals in our tests, given their measured structures and orders, it had the measured easy direction for 16 and the anisotropy constant within a factor of two for 10, but another order can reverse its sign. r²SCAN has no unique form for spins that can tilt. On 60 random magnets with small cells, in the DFT code but with smearing, older PAW data and coarser k-meshes, the spin–orbit part in its multicollinear form, which we trust less, differed from the projected form's by a median of 21%, and had the other sign for 6. In the projected form, second variation came within 10% of self-consistent runs for 56 of the 58 of those that had both."}, "notes": ["The anisotropy is for 0 K, and includes the dipolar energy. We haven't tested the orbital moments against measurements.", "An element's sites are numbered as they come in the structure.", "The remaining notes are on the crystal's structure and ground state.", "r²SCAN can give a metal moments that are too large, or that the real one lacks, and can choose the wrong order."], "caution": "The crystal's structure or ground state is in some doubt; see the notes after the results.", "values": {"anisotropy_constant_MJ_per_m3": 0.01, "anisotropy_energy_meV_per_magnetic_atom": 0.012, "easy_axis": "c", "direction_is_clear_of_the_k_point_error": false, "orbital_moments_μB": {"spins along c": {"Sc": 0.003, "Mn": 0.013, "Pd1": 0.004, "Pd4": 0.005}, "spins along a": {"Sc": 0.002, "Mn": 0.013, "Pd1": 0.005, "Pd4": 0.003}}}, "structure": {"cell": {"a": 3.949, "c": 11.871}, "sites": [["Sc", "2g", 0, 0, 0.3304], ["Mn", "1a", 0, 0, 0], ["Pd", "1c", 0.5, 0.5, 0], ["Pd", "2e", 0, 0.5, 0.5], ["Pd", "2h", 0.5, 0.5, 0.3322], ["Pd", "4i", 0, 0.5, 0.1632]], "relaxed_in": "r²SCAN", "starting_structure": "a calculated one from the Alexandria database"}, "ground_state": {"method": "r²SCAN", "program": "dft", "energy_above_hull_meV_per_atom": 8, "magnetic_order": "antiferromagnetic", "kind_of_order_is_decided_in_this_method": false}, "notes_on_the_results": {"notes": ["In the calculated order, spins are parallel out to 11.85 Å, and opposed in all of the Mn–Mn pairs at 11.87 Å and in none at 12.49 Å. The real crystal's pattern can be another.", "Spin–orbit coupling is added to the collinear state by second variation. In r²SCAN the spin moments within atomic spheres are Mn ±4.20, Pd1 ±0.10, Pd4 ±0.07 μB.", "The easy axis comes out as c. Spins at right angles to it, along a, cost 0.012 meV per magnetic atom more, so K = 0.010 MJ/m³, to within about 0.040 from the k-points and how they are summed. K is too near its error, so which direction is easier isn't settled.", "In meV per magnetic atom, the energy along a less that along c is made of +0.035 from spin–orbit coupling in second variation with smearing, +0.093 from removing the smearing and −0.116 from the dipolar fields between the atoms (without a sample's shape). Half the change in each element's spin–orbit energy is Sc +0.001, Mn +0.045, Pd −0.010. That splits what two elements cause together equally between them, and would add up to the first part if second order were exact. The shares leave out what removing the smearing adds, so they are at best a rough guide to which element causes the anisotropy.", "Orbital moments are means over a site's atoms, projected on orthogonalised (Löwdin) atomic orbitals, in second variation, and positive where parallel to the atom's spin.", "The dipolar part is summed over the spin density of the run without spin–orbit coupling. It leaves out each atom's field on itself, taking an atom to be all the points that lie nearest to it.", "In its projected form, r²SCAN sees the spin density only along the direction that is being tested, so a tilt of the spins away from that direction has no exchange field.", "The finest k-mesh has 784 points. The directions' energies are summed on it by tetrahedra, which have no smearing but converge more slowly with the k-mesh. The density, the spin and orbital moments and the elements' shares have a Gaussian smearing of 0.1 eV. The PAW data and the cutoff, of 528 eV, are the defaults of the DFT code.", "The remaining notes are on the crystal's structure and ground state.", "The magnetic order is undecided, since the lowest states are too close to rank with confidence."]}, "run_times": {"this_property": ["r²SCAN single point (24 atoms, 98 k-points, spin-polarised): 59 s on 8 vCPUs (Intel Xeon).", "NumPy and SciPy, dipolar sum over the spin density: 25 s on 8 vCPUs (Intel Xeon).", "r²SCAN single point with force-theorem magnetic anisotropy, continued from the converged state, 2 runs (24 atoms, 98 k-points, spin-polarised): 4.2 min and 12 min (784-point k-mesh for the non-self-consistent bands) on 8 vCPUs (Intel Xeon).", "Together these used 2.3 vCPU-hours."]}}